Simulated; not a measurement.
{"material": "amorphous SiO₂/largely crystalline HfO₂ with an oxide layer of 50% Dy and 50% Hg", "family": "dipole layers between amorphous silica and largely crystalline hafnia", "design": {"dopant": "Hg", "codopant": "Dy", "share": 50}, "added_cations_1e14_per_cm2": {"Dy": 3.63, "Hg": 3.63}, "method": "Learned potentials made this structure. NEP89 quenched the two films, and PET-MAD relaxed them, and then, with every mass set to 25 u, melted the middle of the stack at 5000 K, held it at 3200 K for 4.5 ps, cooled it to 1400 K in 9 ps and then to 100 K, and relaxed it. r²SCAN in our DFT code at 500 eV (PAW, Γ point, dipole correction) then relaxed it for up to 12 steps, towards 0.12 eV/Å. Atoms tagged 0 stayed where the potentials put them, and those tagged 2 moved as one body. The undoped stacks' and crystalline oxides' values were calculated beforehand in our DFT code, with the same PAW files. A threshold shift is the vacuum step of a blank, which is the same stack with a layer of HfO₂, less this stack's. The learned potential is poor for open 4f shells, so it melted Y in place of Dy, and only the DFT relaxation tells the two apart. There Dy is trivalent, with its 4f electrons held in the core, so their levels are left out of the gap.", "check_against_measurements": "This method missed its check: for six elements, differences between mean shifts were 0.32 V off, where 0.25 was allowed and predicting no change gives 0.44. That supports a large change's direction, and not its size. The other quantities are unchecked. Measured with Dy alone, in other stacks: about −0.25 V from a 1 nm cap, of which an unknown share reached the interface (Van Elshocht et al., Journal of Vacuum Science and Technology B 27, 209, 2009). No measured shift was compared for Hg.", "limits": "There is no silicon channel, gate metal or fixed charge, and the layer was put at the interface by hand. The potentials have no explicit long-range electrostatics. PET-MAD's energies favour large dipoles more than r²SCAN's do, so it probably exaggerates differences between layers. The slab's free faces can set its gap. The melt's height is fixed by an assumed volume for each oxide, which the added thickness mostly repeats.", "note": "This is one small glass. Its step scatters from glass to glass by 0.6 to 1.2 V, depending on the layer, so only the mean of many is a prediction. A state's shares are as our DFT code divides it among the atoms, and another division would give other shares.", "caution": "Some of these results are doubtful; see the notes after them.", "zero_of_the_shifts": "The blank only adds HfO₂ to HfO₂, which should shift nothing, yet its vacuum step lies 0.26 ± 0.05 V from that of the stack with no layer, for an unknown cause. So the zero of these shifts is unsure by about that much, and those from the blank were mostly more negative than the measured ones.", "left_out_of_the_mean_because": "the gap was under 0.2 eV", "r2SCAN": {"vacuum_step_hafnia_less_silica_eV": -0.956, "slab_gap_eV": 0.021, "highest_filled_state_shares": {"O": 0.89, "Si": 0.0, "Hf": 0.03, "Hg": 0.07, "Dy": 0.0}, "lowest_empty_state_shares": {"O": 0.87, "Si": 0.0, "Hf": 0.04, "Hg": 0.09, "Dy": 0.01}, "threshold_shift_V": -0.334, "largest_force_left_eV_per_angstrom": 0.083, "dopants": {"Dy": {"effective_coordination_number": 4.95, "oxygen_bond_angstrom": 2.224, "share_of_its_oxygens_on_Si": 0.56, "share_of_its_oxygens_on_Hf": 0.44}, "Hg": {"effective_coordination_number": 2.24, "oxygen_bond_angstrom": 2.213, "share_of_its_oxygens_on_Si": 0.3, "share_of_its_oxygens_on_Hf": 0.6}}, "Si_O_Si_bridges": 43, "oxygens_on_one_Si": 10, "O_O_bonds": 0}, "structure_from_the_learned_potentials": {"cell_angstrom": [10.5, 10.5, 29.0], "elements": "O Si O Si O O O Si Si Si Si O O O O O O O Si O O O O O O O O Si Si O O O Si Si Si Si O O O O O Si O Si Si O O Si O O O Si Si Si O O Si O O O O O O O O O O Si Si O O Si O O O Hf Hf O O O O Hf Hf O O Hf O O O Hf Hf O Hf O O O O O O Hf Hf Hf O Hf Hf O O O O O O O O O Hf Hf Hf O O O O Hf Hf O O O Hf O O Hf O Hf Hf O Hf O O O O Hf O O O O Hg O O O Dy Hg O O O O O Dy Hg Dy O O Hg Dy", "tags": "000111001000100001110011001000101100001100001110000111111100111110111110122111221122221221111121112222111211111111122221222222111121212122122222111111111111111111", "positions_angstrom": [[5.39, 8.342, 5.756], [2.246, 3.444, 5.839], [2.34, 6.485, 7.824], [3.92, 7.412, 10.855], [8.552, 2.691, 10.071], [1.212, 1.456, 14.185], [1.194, 2.421, 5.122], [0.856, 8.887, 6.338], [8.958, 4.09, 9.391], [4.861, 2.137, 6.454], [2.404, 6.354, 6.194], [0.125, 1.775, 7.447], [9.636, 7.481, 11.821], [1.341, 10.381, 5.9], [5.27, 7.155, 8.071], [6.27, 3.005, 6.466], [5.158, 4.375, 8.314], [3.702, 3.423, 10.35], [0.484, 0.669, 10.904], [4.321, 6.88, 14.89], [3.773, 2.955, 5.547], [7.704, 4.504, 8.35], [3.48, 0.73, 15.789], [4.28, 5.847, 10.806], [3.962, 6.274, 5.826], [1.108, 8.76, 7.935], [2.576, 7.805, 10.036], [6.443, 4.4, 7.319], [5.823, 9.786, 6.369], [7.312, 9.922, 5.78], [10.207, 1.622, 12.0], [1.628, 7.661, 5.599], [5.771, 2.613, 13.121], [7.292, 1.882, 10.695], [0.986, 2.712, 8.427], [5.941, 8.342, 8.927], [6.418, 5.698, 6.327], [5.719, 9.681, 7.998], [1.457, 10.227, 11.821], [0.923, 5.614, 11.425], [4.353, 1.982, 8.005], [0.433, 1.247, 5.943], [5.031, 0.62, 5.896], [8.786, 10.09, 6.333], [10.133, 6.345, 10.789], [5.138, 8.334, 10.318], [2.506, 8.818, 14.275], [1.553, 7.498, 8.837], [9.752, 8.802, 6.07], [9.444, 0.815, 5.481], [1.853, 4.984, 5.504], [4.057, 4.443, 11.6], [1.335, 5.033, 12.886], [3.952, 8.132, 13.948], [9.887, 10.103, 10.215], [5.413, 4.091, 12.432], [0.006, 2.246, 13.509], [7.434, 0.325, 10.318], [0.121, 3.906, 9.074], [8.699, 10.322, 7.948], [7.559, 8.453, 9.341], [8.928, 5.313, 10.458], [4.451, 1.758, 12.927], [0.148, 6.944, 9.381], [1.206, 1.644, 9.723], [2.088, 3.343, 7.438], [2.864, 4.503, 12.685], [8.443, 9.88, 9.477], [4.745, 3.049, 9.171], [6.018, 2.446, 9.913], [6.13, 2.681, 14.72], [5.295, 6.881, 6.469], [9.75, 9.019, 14.772], [7.696, 0.615, 23.874], [7.368, 9.365, 22.061], [4.622, 5.866, 19.702], [2.059, 7.637, 18.684], [1.253, 6.25, 13.947], [10.137, 0.62, 23.823], [4.839, 9.371, 21.864], [0.784, 0.691, 20.276], [7.075, 7.537, 18.3], [1.006, 4.115, 22.349], [2.445, 4.114, 23.876], [4.886, 7.619, 23.823], [8.842, 5.865, 23.449], [5.962, 5.803, 18.155], [7.696, 4.115, 23.878], [2.119, 2.365, 22.062], [9.929, 2.324, 19.601], [4.58, 9.284, 19.758], [5.486, 0.605, 20.181], [7.405, 4.238, 18.45], [7.677, 0.418, 16.199], [2.446, 0.614, 23.876], [3.568, 4.143, 19.887], [5.948, 2.769, 17.912], [2.867, 9.514, 18.825], [7.368, 2.366, 22.062], [3.59, 5.864, 23.451], [3.591, 9.363, 23.449], [6.256, 4.116, 22.351], [7.499, 7.939, 16.356], [10.087, 5.664, 19.731], [9.947, 9.773, 19.726], [2.118, 9.365, 22.061], [8.823, 4.023, 19.955], [3.524, 7.52, 20.214], [8.487, 6.073, 18.596], [0.84, 4.052, 20.256], [8.655, 2.686, 17.79], [6.112, 4.133, 20.191], [6.092, 7.637, 20.185], [3.345, 6.156, 18.107], [4.878, 2.474, 19.644], [1.005, 0.615, 22.35], [8.842, 2.365, 23.451], [10.137, 4.12, 23.82], [10.091, 2.372, 21.865], [8.714, 0.739, 19.874], [7.697, 7.615, 23.875], [1.006, 7.615, 22.348], [8.841, 9.365, 23.45], [2.446, 7.613, 23.874], [10.09, 9.374, 21.864], [10.089, 5.874, 21.864], [2.101, 3.887, 18.426], [0.878, 5.631, 18.23], [5.598, 9.018, 18.043], [8.921, 9.425, 16.493], [2.118, 5.863, 22.061], [7.923, 2.406, 15.931], [6.255, 7.615, 22.35], [2.774, 4.066, 16.471], [6.255, 0.614, 22.349], [1.662, 7.899, 16.809], [7.368, 5.864, 22.063], [10.137, 7.62, 23.82], [0.492, 7.651, 20.09], [3.591, 2.364, 23.451], [4.841, 2.371, 21.867], [4.886, 4.119, 23.822], [4.887, 0.616, 23.822], [4.839, 5.874, 21.866], [1.792, 0.308, 16.949], [3.72, 7.755, 12.388], [8.606, 8.771, 18.564], [7.076, 2.081, 12.278], [2.959, 0.433, 13.569], [6.794, 5.982, 15.117], [3.438, 2.164, 18.329], [0.761, 2.507, 18.135], [0.381, 3.825, 13.29], [10.481, 10.13, 17.709], [7.479, 4.405, 16.336], [4.348, 2.617, 16.346], [7.762, 7.013, 12.97], [0.587, 8.435, 13.314], [9.218, 2.295, 14.492], [4.996, 9.385, 14.018], [5.379, 9.552, 16.07], [2.475, 6.183, 15.919]]}, "structure_after_r2SCAN": {"cell_angstrom": [10.5, 10.5, 29.0], "elements": "O Si O Si O O O Si Si Si Si O O O O O O O Si O O O O O O O O Si Si O O O Si Si Si Si O O O O O Si O Si Si O O Si O O O Si Si Si O O Si O O O O O O O O O O Si Si O O Si O O O Hf Hf O O O O Hf Hf O O Hf O O O Hf Hf O Hf O O O O O O Hf Hf Hf O Hf Hf O O O O O O O O O Hf Hf Hf O O O O Hf Hf O O O Hf O O Hf O Hf Hf O Hf O O O O Hf O O O O Hg O O O Dy Hg O O O O O Dy Hg Dy O O Hg Dy", "tags": "000111001000100001110011001000101100001100001110000111111100111110111110122111221122221221111121112222111211111111122221222222111121212122122222111111111111111111", "positions_angstrom": [[5.39, 8.342, 5.756], [2.246, 3.444, 5.839], [2.34, 6.485, 7.824], [3.883, 7.457, 10.812], [8.536, 2.688, 10.05], [1.185, 1.665, 14.156], [1.194, 2.421, 5.122], [0.856, 8.887, 6.338], [8.959, 4.089, 9.379], [4.861, 2.137, 6.454], [2.404, 6.354, 6.194], [0.125, 1.775, 7.447], [9.626, 7.54, 11.713], [1.341, 10.381, 5.9], [5.27, 7.155, 8.071], [6.27, 3.005, 6.466], [5.158, 4.375, 8.314], [3.646, 3.45, 10.303], [0.453, 0.722, 10.877], [4.35, 7.116, 14.831], [3.773, 2.955, 5.547], [7.704, 4.504, 8.35], [3.391, 0.98, 15.674], [4.203, 5.893, 10.714], [3.962, 6.274, 5.826], [1.108, 8.76, 7.935], [2.538, 7.89, 10.031], [6.443, 4.4, 7.319], [5.823, 9.786, 6.369], [7.312, 9.922, 5.78], [10.186, 1.692, 11.966], [1.628, 7.661, 5.599], [5.708, 2.72, 13.007], [7.269, 1.894, 10.671], [0.986, 2.712, 8.427], [5.941, 8.342, 8.927], [6.418, 5.698, 6.327], [5.719, 9.681, 7.998], [1.441, 10.307, 11.808], [0.95, 5.7, 11.319], [4.353, 1.982, 8.005], [0.433, 1.247, 5.943], [5.031, 0.62, 5.896], [8.786, 10.09, 6.333], [10.111, 6.378, 10.715], [5.131, 8.352, 10.312], [2.48, 8.908, 14.23], [1.553, 7.498, 8.837], [9.752, 8.802, 6.07], [9.444, 0.815, 5.481], [1.853, 4.984, 5.504], [4.001, 4.502, 11.518], [1.313, 5.139, 12.79], [3.955, 8.31, 13.83], [9.87, 10.136, 10.226], [5.391, 4.187, 12.309], [-0.038, 2.396, 13.43], [7.416, 0.334, 10.313], [0.121, 3.906, 9.074], [8.699, 10.322, 7.948], [7.557, 8.457, 9.362], [8.927, 5.306, 10.452], [4.36, 1.905, 12.838], [0.12, 6.933, 9.293], [1.215, 1.66, 9.723], [2.088, 3.343, 7.438], [2.838, 4.579, 12.644], [8.432, 9.893, 9.474], [4.723, 3.057, 9.157], [5.979, 2.452, 9.92], [6.026, 2.857, 14.612], [5.295, 6.881, 6.469], [9.761, 9.314, 14.526], [7.516, 0.985, 23.612], [7.188, 9.735, 21.798], [4.491, 6.236, 19.449], [1.885, 7.953, 18.476], [1.205, 6.383, 13.816], [9.957, 0.99, 23.561], [4.659, 9.742, 21.602], [0.59, 1.052, 19.982], [6.926, 7.874, 18.0], [0.826, 4.485, 22.087], [2.265, 4.484, 23.614], [4.706, 7.99, 23.56], [8.662, 6.235, 23.187], [5.817, 6.143, 17.882], [7.516, 4.485, 23.616], [1.939, 2.735, 21.799], [9.751, 2.659, 19.376], [4.481, 9.652, 19.486], [5.316, 0.973, 19.886], [7.244, 4.589, 18.21], [7.592, 0.646, 15.981], [2.266, 0.984, 23.613], [3.393, 4.532, 19.614], [5.78, 3.11, 17.666], [2.727, 9.856, 18.544], [7.188, 2.736, 21.8], [3.41, 6.234, 23.188], [3.411, 9.734, 23.187], [6.076, 4.487, 22.088], [7.459, 8.195, 16.083], [9.901, 6.024, 19.495], [9.762, 10.078, 19.504], [1.938, 9.735, 21.799], [8.647, 4.377, 19.706], [3.346, 7.915, 19.97], [8.338, 6.42, 18.342], [0.654, 4.39, 19.954], [8.48, 2.928, 17.638], [5.928, 4.51, 19.92], [5.913, 7.991, 19.899], [3.215, 6.556, 17.858], [4.701, 2.843, 19.407], [0.825, 0.985, 22.088], [8.662, 2.736, 23.189], [9.957, 4.49, 23.557], [9.911, 2.742, 21.603], [8.541, 1.076, 19.69], [7.517, 7.985, 23.613], [0.826, 7.985, 22.085], [8.661, 9.735, 23.188], [2.266, 7.984, 23.611], [9.91, 9.744, 21.602], [9.909, 6.244, 21.602], [1.938, 4.239, 18.188], [0.754, 6.032, 18.014], [5.483, 9.368, 17.766], [8.86, 9.66, 16.207], [1.938, 6.234, 21.799], [7.803, 2.644, 15.742], [6.075, 7.985, 22.087], [2.632, 4.436, 16.248], [6.075, 0.985, 22.087], [1.406, 8.27, 16.612], [7.188, 6.234, 21.801], [9.957, 7.99, 23.558], [0.307, 8.018, 19.839], [3.411, 2.734, 23.189], [4.661, 2.741, 21.605], [4.706, 4.489, 23.56], [4.707, 0.987, 23.559], [4.659, 6.244, 21.604], [1.663, 0.58, 16.757], [3.641, 7.785, 12.34], [8.459, 9.11, 18.321], [7.029, 2.12, 12.254], [2.887, 0.563, 13.473], [6.732, 6.195, 14.821], [3.251, 2.526, 18.092], [0.592, 2.81, 17.84], [0.309, 3.962, 13.161], [10.359, 10.437, 17.496], [7.442, 4.679, 16.11], [4.174, 2.939, 16.108], [7.531, 7.288, 12.608], [0.563, 8.545, 13.12], [9.16, 2.464, 14.388], [4.92, 9.614, 13.754], [5.406, 9.966, 15.776], [2.407, 6.556, 15.714]]}, "notes_on_the_results": {"known_limit": "Where our DFT code holds a lanthanide's 4f shell in the core, it uses pslibrary's PAW files with an added f projector. That projector was set by agreement with VASP, so a repeat in VASP isn't wholly independent. "}, "run_times": ["melt and quench of 2 cells with the learned potential PET-MAD, 64 runs (162 atoms): 2,277 to 5,205 s each on 4 vCPUs (AMD EPYC, Intel Xeon).", "r²SCAN relaxation in our DFT code, 122 runs (162 atoms): 187 to 1,549 s each on 16 vCPUs (AMD EPYC, Intel Xeon).", "HSE06 single point in our DFT code, 3 runs (162 atoms): 560 to 1,473 s each on 16 vCPUs (AMD EPYC, Intel Xeon)."]}